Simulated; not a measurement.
{"formula": "SbPS4", "space_group": "P-1", "property": "point defect", "of": {"defect": "S on Sb's site", "site": ["Sb", "2i", 0.1436, 0.9837, 0.342]}, "method": {"name": "HSE06 supercell at one k-point, with the atoms held where r²SCAN+rVV10 left them after a search in PBEsol, and corrected for its size", "program": "VASP 6.6.1, with our DFT code for the band gap and the permittivities, and pydefect 0.10.1 for the correction", "known_error": "This sort of defect wasn't checked systematically, but donors' levels deeper than 0.1 eV were 0.3 eV from measured ones on average, and anion vacancies' 0.5 eV."}, "notes": ["Only the nearest neighbours are listed, so longer bonds may be left out.", "The remaining notes are on the crystal's structure and ground state.", "The gap in r²SCAN+rVV10 is typically 20 to 30% too narrow, by our tests."], "caution": "Some of these results are doubtful; see the notes after them.", "values": {"host_band_gap_eV": 2.75, "stable_charges": [1, -1], "transition_levels": [{"charges": "+1/-1", "above_valence_band_eV": 0.84, "below_conduction_band_eV": 1.91}]}, "structure": {"cell": {"a": 6.322, "b": 13.014, "c": 22.477, "alpha": 89.91, "beta": 90.07, "gamma": 93.39}, "sites": [["Sb", "2i", 0.085, 0.4965, 0.3203], ["Sb", "2i", 0.1194, 0.773, 0.0878], ["Sb", "2i", 0.1436, 0.9837, 0.342], ["Sb", "2i", 0.3522, 0.9945, 0.8212], ["Sb", "2i", 0.385, 0.2706, 0.5869], ["Sb", "2i", 0.4142, 0.4834, 0.8418], ["P", "2i", 0.066, 0.4323, 0.1751], ["P", "2i", 0.114, 0.7965, 0.4467], ["P", "2i", 0.1411, 0.023, 0.1287], ["P", "2i", 0.3572, 0.9337, 0.6752], ["P", "2i", 0.3999, 0.2946, 0.9451], ["P", "2i", 0.4267, 0.5197, 0.6295], ["S", "2i", 0.0066, 0.5787, 0.1997], ["S", "2i", 0.0317, 0.76, 0.3612], ["S", "2i", 0.0502, 0.9126, 0.1895], ["S", "2i", 0.1194, 0.9032, 0.8997], ["S", "2i", 0.1548, 0.1983, 0.5022], ["S", "2i", 0.1578, 0.9253, 0.6037], ["S", "2i", 0.189, 0.1911, 0.9845], ["S", "2i", 0.2133, 0.6468, 0.8476], ["S", "2i", 0.2424, 0.6308, 0.6615], ["S", "2i", 0.1953, 0.8671, 0.7469], ["S", "2i", 0.2645, 0.4458, 0.5601], ["S", "2i", 0.2671, 0.4364, 0.943], ["S", "2i", 0.211, 0.3665, 0.2474], ["S", "2i", 0.282, 0.938, 0.4431], ["S", "2i", 0.2838, 0.9471, 0.0599], ["S", "2i", 0.2626, 0.424, 0.1036], ["S", "2i", 0.301, 0.6949, 0.4873], ["S", "2i", 0.2962, 0.4068, 0.3998], ["S", "2i", 0.3539, 0.1345, 0.1595], ["S", "2i", 0.3331, 0.7017, 0.0025], ["S", "2i", 0.3852, 0.1469, 0.348], ["S", "2i", 0.4526, 0.0795, 0.7004], ["S", "2i", 0.4726, 0.2599, 0.8594], ["S", "2i", 0.4906, 0.409, 0.6901]], "relaxed_in": "r²SCAN+rVV10", "starting_structure": "a measured one from the Crystallography Open Database"}, "ground_state": {"method": "r²SCAN+rVV10", "program": "our DFT code", "energy_above_hull_meV_per_atom": 0, "magnetic_order": "none"}, "notes_on_the_results": {"notes": ["Charges from +1 to −1 were calculated, in a supercell of 144 atoms whose images lie 12.6 Å apart. There, at one mean-value k-point, away from Γ, VASP relaxed 13 defect structures with PBEsol, and then, with r²SCAN+rVV10, the best at each charge that the defect held. A relaxation stops, often at its first step in the second functional, once it is predicted to gain under 4 meV more in the first or 8 meV in the second, and that gain is counted. One that runs out of steps may have up to 50 meV left. The size correction (after Kumagai and Oba) uses a static permittivity of 7 to 22 by axis. Of three sites it is on the one that is lowest at a charge of +1, by 0.01 and 0.05 eV in PBEsol. Its other charges were started only there, and on another site its levels may differ. Of the six sites that Sb has, only three were calculated.", "VASP then ran HSE06 on three of the defect's structures and on the perfect cell, with the atoms held. Those are the states that were stable in r²SCAN or might become so, and the hybrid hasn't tested any other charge. The valence-band top is the perfect cell's highest level, moved by r²SCAN's step from its k-point to the true top, and the gap of 2.7 eV is HSE06's by our DFT code. These values leave out spin–orbit coupling, which narrows the ground state's gap by 0.04 eV.", "As the Fermi level rises through the gap, the defect's charge goes from +1 to −1. (+1/−1) lies 0.84 eV above the valence-band top and 1.91 eV below the conduction-band bottom. It takes more than one electron at once (negative U), and there the charge 0 lies 0.10 eV higher.", "Counting from the valence-band top, the study from r²SCAN+rVV10's energies, in the same gap, has (+1/0) at 0.81 eV; (0/−1) at 0.83 eV.", "At a charge of +1, it has 3 S at 2.08 to 2.16 Å, where Sb had 5 S at 2.52 to 2.99 Å (of which 2 S are now 3.12 to 3.19 Å away), and lies 0.7 Å off the site. At a charge of −1, it has 3 S at 2.03 to 3.10 Å, where Sb had 5 S at 2.52 to 2.99 Å (of which 2 S are now 3.15 to 3.42 Å away), and lies 0.3 Å off the site, and one S atom has moved 0.9 Å away from the defect's site.", "HSE06 often makes so wide a gap too narrow, by a few tenths of an eV or, in the widest, by over 2 eV, so levels may lie further from one edge or both than is given, and one just inside the true gap may be missed."]}, "run_times": {"this_property": ["Our DFT code, r²SCAN single point, 2 runs (72 atoms): 3 s (6 k-points) and 3 s (24 k-points) on one H100 GPU.", "Our DFT code, r²SCAN single point with band energies, 3 runs (72 atoms, 6 k-points): from 24 s (bands at 14 k-points) to 55 s (bands at 32 k-points) on 16 vCPUs (AMD EPYC), summing to 2.2 min.", "Our DFT code, r²SCAN single point with band energies (72 atoms, 12 k-points, bands at 4 k-points): 4 s on one H100 GPU.", "Our DFT code, HSE06 single point (72 atoms, 4 k-points): 5.5 min on 32 vCPUs (AMD EPYC).", "Our DFT code, r²SCAN DFPT Γ-point phonons, permittivity and Born charges with their ground state (72 atoms, 8 k-points, further k-points of its own for the field's response): 53 min on 16 vCPUs (Intel Xeon).", "pydefect, finite-size charge corrections, 14 runs: 3 to 4 s each on 4 vCPUs (AMD EPYC), summing to 49 s.", "Its runs, timed or not, include those on the perfect crystal, and the semilocal search for the defect's structures."]}}